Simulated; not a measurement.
{"formula": "Cu(C4H4N2)(SCN)", "space_group": "P2_1", "property": "point defect", "of": {"defect": "P on N's site", "site": ["N", "2a", 0.2335, 0.8818, 0.2854]}, "method": {"name": "r²SCAN+rVV10 supercell at one k-point, searched from several starting structures in PBEsol, relaxed in VASP, given its energies by single points in our DFT code, corrected for its size, and set against HSE06's band edges", "program": "VASP 6.6.1 for the supercells' structures, with our DFT code for their energies, our DFT code for the band edges and the permittivity, and pydefect 0.10.1 for the correction", "known_error": "This sort of defect wasn't checked systematically, but donors' levels deeper than 0.1 eV were 0.4 eV from measured ones on average, and anion vacancies' 0.6 eV; formation energies were 0.5 eV off for Schottky and Frenkel pairs, nearly all in halides, and a like calculation of neutral oxygen vacancies was 0.8 eV off. All those tests but the oxygen vacancies' had VASP's energies for the supercells, and not our DFT code's. The cells weren't relaxed again in our DFT code, which would usually change the energies only slightly."}, "notes": ["Charges from +2 to −2 were calculated, in a supercell of 84 atoms whose images lie 9.5 Å apart. There, at one mean-value k-point, away from Γ, VASP relaxed 14 defect structures with PBEsol, and then, with r²SCAN+rVV10, the best at each charge that the defect held. A relaxation stops, often at its first step in the second functional, once it is predicted to gain under 4 meV more in the first or 8 meV in the second, and that gain is counted. One that runs out of steps may have up to 50 meV left. The size correction (after Kumagai and Oba) uses a static permittivity of 4.2 to 5.2 by axis. Of three sites it is on the one that is lowest at a charge of 0, by 0.20 and 1.74 eV in PBEsol. Its other charges were started only there, and on another site its levels may differ.", "An electron that might trap itself beside it wasn't sought. Only the nearest neighbours are listed, so longer bonds may be left out. HSE06 often makes so wide a gap too narrow, by a few tenths of an eV or, in the widest, by over 2 eV, so levels may lie further from one edge or both than is given, and one just inside the true gap may be missed. The edges' error also passes into the formation energies of charged states, and of those with a shallow or localised carrier.", "The remaining notes are on the crystal's structure and ground state.", "r²SCAN+rVV10 puts Cu's and Ag's filled d levels too high, so such a compound's gap is typically 0.6 to 1.1 eV too narrow, and can close."], "caution": "Some of these results are doubtful; see the notes after them.", "values": {"host_band_gap_eV": 2.5, "stable_charges": [0], "transition_levels": [], "formation_energy_with_fermi_level_at_valence_band_top_eV": {"0": 0.89}, "formation_energy_with_fermi_level_in_mid_gap_eV": 0.89, "growth_for_these_energies": {"chemical_potentials_from_elements_at_0_K_eV": {"P": -1.48, "N": -0.14}, "in_equilibrium_with": ["the phases into which the crystal would decompose, in its place", "elemental C", "solid C₃H₆N₆", "solid P₃N₉H₁₂ from the Materials Project"]}}, "structure": {"cell": {"a": 3.695, "b": 10.457, "c": 8.198, "beta": 98.17}, "sites": [["Cu", "2a", 0.2016, 0, 0.0967], ["C", "2a", 0.1078, 0.8489, 0.5483], ["C", "2a", 0.194, 0.7192, 0.5462], ["C", "2a", 0.2881, 0.2895, 0.0848], ["C", "2a", 0.3052, 0.6728, 0.404], ["C", "2a", 0.3201, 0.7581, 0.2753], ["N", "2a", 0.1264, 0.928, 0.4229], ["N", "2a", 0.2335, 0.8818, 0.2854], ["N", "2a", 0.2443, 0.1789, 0.097], ["H", "2a", 0.019, 0.893, 0.6557], ["H", "2a", 0.1707, 0.6583, 0.6508], ["H", "2a", 0.3812, 0.5738, 0.3914], ["H", "2a", 0.403, 0.7285, 0.1595], ["S", "2a", 0.3452, 0.4447, 0.0697]], "relaxed_in": "r²SCAN+rVV10", "starting_structure": "a measured one from the Crystallography Open Database"}, "ground_state": {"method": "r²SCAN+rVV10", "program": "our DFT code", "energy_above_hull_meV_per_atom": 309, "magnetic_order": "none"}, "notes_on_the_results": {"notes": ["Aligned by the mean electrostatic potential, HSE06's valence-band top lies 0.59 eV below r²SCAN+rVV10's, and its conduction-band bottom 0.42 eV above r²SCAN+rVV10's, whose gap is 1.49 eV with the supercell's settings. Unless it is said below, a deep level stays put while those edges move, so its depth changes by that edge's shift.", "The formation energies and levels are from single points in our DFT code with r²SCAN+rVV10, at the same k-point, on the structures that VASP relaxed: the perfect cell's and the defect's at a charge of 0. The elements' energies are our DFT code's too, as the chemical potentials are. The structures, the spins and the orbitals that decide which states count are VASP's. So are r²SCAN's own gap and band edges above.", "The defect is neutral at every Fermi level, with no level in the gap.", "At a charge of 0, it has 1 N at 1.62 Å and 1 C at 1.71 Å, where N had 1 C at 1.34 Å and 1 N at 1.34 Å.", "By these energies the crystal can't form from H₂ and N₂ at 1000 K and 1 bar (−0.71 eV for H and −1.03 eV for N), so, of the growths that its competing phases allow, the one that needs the least of those gases is taken, whether or not it is the best. These energies put the crystal 309 meV per atom above its competing phases of other formulas, so it is taken as level with them, which narrows the chemical potentials' range or fixes them.", "No growth is in equilibrium with so unstable a crystal. Its own atoms' chemical potentials are on average 0.31 eV higher than those that are used, and one element's may be many times that, which would shift the formation energies, but not the levels. The supercell's shape and volume were held, and the strain around this P reaches its images, so the formation energies may be too high or too low.", "The remaining notes are on the crystal's structure and ground state.", "Its volume ends 7% smaller than in the measured structure from which it began. The calculation leaves out thermal and zero-point expansion."]}, "run_times": {"this_property": ["Our DFT code, r²SCAN single point (28 atoms, 36 k-points): 20 s on 4 vCPUs (AMD EPYC).", "Our DFT code, r²SCAN single point (28 atoms, 120 k-points): 16 s on 16 vCPUs (AMD EPYC).", "Our DFT code, r²SCAN single point with band energies, 2 runs (28 atoms, 36 k-points): 10 s (bands at 24 k-points) and 17 s (bands at 98 k-points) on 16 vCPUs (AMD EPYC).", "Our DFT code, r²SCAN single point with band energies (28 atoms, 36 k-points, bands at 10 k-points): 22 s on 4 vCPUs (AMD EPYC).", "Our DFT code, HSE06 single point with band energies (28 atoms, 56 k-points, bands at 3 k-points): 4.8 min on 16 vCPUs (AMD EPYC).", "Our DFT code, r²SCAN single point with band energies (28 atoms, 72 k-points, bands at 4 k-points): 9 s on 16 vCPUs (AMD EPYC).", "Our DFT code, r²SCAN DFPT Γ-point phonons, permittivity and Born charges with their ground state (28 atoms, 72 k-points, further k-points of its own for the field's response): 1.8 min on 16 vCPUs (AMD EPYC).", "pydefect, finite-size charge corrections, 10 runs: 2 to 3 s each on 4 vCPUs (AMD EPYC), summing to 28 s.", "Our DFT code, r²SCAN+rVV10 single point, 2 runs (84 atoms, 1 k-point): 21 to 23 s each on 4 vCPUs (Intel Xeon).", "Our DFT code, r²SCAN+rVV10 single point with band energies (28 atoms, 72 k-points, bands at 4 k-points): 34 s on 4 vCPUs (Intel Xeon).", "Its runs, timed or not, include those on the perfect crystal, and any on an element, but not those behind its hull of competing phases."]}}